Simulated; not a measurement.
{"material": "amorphous SiO₂/largely crystalline HfO₂ with an oxide layer of 50% Dy and 50% Pa", "family": "dipole layers between amorphous silica and largely crystalline hafnia", "design": {"dopant": "Dy", "codopant": "Pa", "share": 50}, "added_cations_1e14_per_cm2": {"Dy": 3.63, "Pa": 3.63}, "method": "Learned potentials made this structure. NEP89 quenched the two films, and PET-MAD relaxed them, and then, with every mass set to 25 u, melted the middle of the stack at 5000 K, held it at 3200 K for 4.5 ps, cooled it to 1400 K in 9 ps and then to 100 K, and relaxed it. r²SCAN in our DFT code at 500 eV (PAW, Γ point, dipole correction) then relaxed it for up to 12 steps, towards 0.12 eV/Å. Atoms tagged 0 stayed where the potentials put them, and those tagged 2 moved as one body. The undoped stacks' and crystalline oxides' values were calculated beforehand in our DFT code, with the same PAW files. A threshold shift is the vacuum step of a blank, which is the same stack with a layer of HfO₂, less this stack's. The learned potential is poor for open 4f shells, so it melted Y in place of Dy, and only the DFT relaxation tells the two apart. There Dy is trivalent, with its 4f electrons held in the core, so their levels are left out of the gap.", "check_against_measurements": "This method missed its check: for six elements, differences between mean shifts were 0.32 V off, where 0.25 was allowed and predicting no change gives 0.44. That supports a large change's direction, and not its size. The other quantities are unchecked. Measured with Dy alone, in other stacks: about −0.25 V from a 1 nm cap, of which an unknown share reached the interface (Van Elshocht et al., Journal of Vacuum Science and Technology B 27, 209, 2009). No measured shift was compared for Pa.", "limits": "There is no silicon channel, gate metal or fixed charge, and the layer was put at the interface by hand. The potentials have no explicit long-range electrostatics. PET-MAD's energies favour large dipoles more than r²SCAN's do, so it probably exaggerates differences between layers. The slab's free faces can set its gap. The melt's height is fixed by an assumed volume for each oxide, which the added thickness mostly repeats.", "note": "This is one small glass. Its step scatters from glass to glass by 0.6 to 1.2 V, depending on the layer, so only the mean of many is a prediction. A state's shares are as our DFT code divides it among the atoms, and another division would give other shares.", "caution": "Some of these results are doubtful; see the notes after them.", "zero_of_the_shifts": "The blank only adds HfO₂ to HfO₂, which should shift nothing, yet its vacuum step lies 0.26 ± 0.05 V from that of the stack with no layer, for an unknown cause. So the zero of these shifts is unsure by about that much, and those from the blank were mostly more negative than the measured ones. This layer's mean shift is negative from the blank and positive from the stack with no layer, so the calculation doesn't show which way it moves a threshold.", "threshold_shift_of_all_cells_V": {"mean": -0.192, "standard_error": 0.068, "cells": 128, "mean_from_the_stack_with_no_layer": 0.073}, "r2SCAN": {"vacuum_step_hafnia_less_silica_eV": -1.099, "slab_gap_eV": 2.541, "highest_filled_state_shares": {"Si": 0.0, "O": 0.95, "Hf": 0.05, "Pa": 0.0, "Dy": 0.0}, "lowest_empty_state_shares": {"Si": 0.0, "O": 0.11, "Hf": 0.01, "Pa": 0.88, "Dy": 0.0}, "threshold_shift_V": 0.248, "largest_force_left_eV_per_angstrom": 0.438, "dopants": {"Dy": {"effective_coordination_number": 5.0, "oxygen_bond_angstrom": 2.232, "share_of_its_oxygens_on_Si": 0.71, "share_of_its_oxygens_on_Hf": 0.24}, "Pa": {"effective_coordination_number": 5.4, "oxygen_bond_angstrom": 2.192, "share_of_its_oxygens_on_Si": 0.32, "share_of_its_oxygens_on_Hf": 0.68}}, "Si_O_Si_bridges": 39, "oxygens_on_one_Si": 18, "O_O_bonds": 0}, "structure_from_the_learned_potentials": {"cell_angstrom": [10.5, 10.5, 30.0], "elements": "Si O Si O O O O O O Si O O O O Si Si O Si O Si O O O O Si O Si Si O O Si O O Si Si Si O O O Si O Si O O O Si Si Si Si O O O O O O O O O O O Si Si O O Si O O Si O O O O O O O Hf Hf O O Hf O O O Hf O O Hf O Hf O O Hf O Hf O O Hf Hf O O Hf O O Hf O O O O Hf Hf Hf O O O O O Hf O Hf O O O O O O O O Hf Hf O O O Hf Hf Hf O O O O O O Hf Hf O O O Pa O Dy O O O Pa O O Dy O Pa O Dy O Pa Dy O O O O O", "tags": "000101000011010100011110011110011111011001010010000110010001110111100011112121111121212121212111112212112121222211122122222112111221221212221222111111111111111111111111", "positions_angstrom": [[9.522, 5.212, 6.59], [1.116, 10.161, 7.801], [8.882, 2.516, 6.583], [10.353, 7.216, 10.712], [2.77, 6.05, 5.758], [6.996, 0.713, 12.871], [8.828, 3.955, 5.806], [6.67, 3.954, 9.156], [2.35, 8.626, 5.876], [1.227, 9.735, 6.211], [0.736, 0.961, 18.091], [8.693, 10.159, 16.596], [7.623, 1.512, 6.316], [4.43, 8.388, 10.155], [9.323, 7.994, 6.53], [3.35, 4.404, 9.344], [2.025, 3.406, 5.495], [4.542, 7.228, 9.041], [2.175, 1.933, 7.546], [3.042, 0.586, 11.326], [8.58, 0.768, 10.818], [0.204, 1.39, 9.313], [2.021, 1.709, 11.849], [5.944, 7.46, 8.222], [6.15, 8.318, 6.842], [10.499, 0.464, 14.247], [4.001, 8.449, 11.716], [9.516, 8.051, 9.579], [2.828, 0.532, 9.723], [8.635, 5.38, 7.958], [1.447, 2.0, 6.089], [4.556, 0.857, 11.736], [6.367, 2.386, 11.037], [0.384, 4.995, 16.44], [9.341, 4.404, 11.915], [1.677, 3.305, 11.701], [1.71, 0.561, 5.368], [4.263, 3.106, 9.622], [0.275, 3.434, 16.026], [3.375, 7.465, 6.326], [9.518, 6.581, 5.748], [5.794, 1.693, 12.397], [7.717, 8.217, 6.422], [4.203, 5.765, 9.697], [3.365, 7.484, 7.951], [2.111, 4.739, 6.472], [2.196, 0.219, 17.701], [8.258, 4.146, 8.933], [6.875, 0.624, 7.483], [3.033, 4.495, 7.767], [9.944, 7.774, 8.036], [5.358, 2.738, 13.508], [0.023, 3.238, 11.899], [5.924, 9.937, 6.935], [8.842, 2.826, 8.181], [10.112, 9.536, 9.845], [4.935, 7.755, 5.871], [0.576, 4.932, 6.97], [10.242, 9.147, 5.842], [7.963, 8.053, 9.919], [9.36, 0.402, 9.458], [5.804, 2.685, 9.581], [5.98, 1.523, 8.475], [8.23, 3.707, 12.836], [9.965, 7.371, 12.301], [8.914, 4.519, 10.366], [10.191, 7.029, 18.892], [1.67, 0.915, 8.698], [10.326, 1.927, 6.212], [8.086, 10.448, 8.328], [2.04, 4.038, 10.262], [0.702, 7.927, 13.223], [6.156, 1.158, 16.353], [6.608, 9.041, 14.816], [1.42, 4.637, 24.627], [7.462, 5.882, 16.98], [8.425, 6.082, 23.097], [8.38, 0.877, 20.902], [1.243, 6.345, 21.014], [9.947, 7.969, 20.6], [7.706, 7.916, 17.391], [5.28, 8.639, 20.292], [6.668, 2.246, 22.621], [9.626, 8.54, 17.636], [1.414, 2.193, 24.565], [0.497, 8.484, 16.216], [3.169, 3.489, 24.204], [2.839, 3.957, 19.928], [6.67, 3.496, 24.208], [9.911, 9.637, 19.266], [4.923, 9.887, 24.624], [3.355, 1.982, 20.29], [10.167, 7.489, 22.606], [6.677, 10.294, 20.508], [8.524, 6.295, 20.998], [4.052, 6.039, 14.811], [6.634, 9.716, 16.695], [1.25, 9.387, 14.682], [6.673, 10.216, 22.811], [8.426, 9.894, 24.622], [6.673, 2.199, 17.922], [3.173, 4.96, 22.812], [4.867, 0.775, 20.975], [6.741, 7.02, 20.485], [10.17, 10.215, 22.8], [6.822, 5.958, 15.093], [3.168, 2.239, 22.616], [7.911, 8.69, 20.487], [4.923, 0.83, 23.102], [10.173, 8.743, 24.19], [1.421, 0.827, 23.089], [10.162, 2.243, 22.61], [1.31, 8.94, 20.91], [3.154, 6.721, 19.109], [6.946, 3.901, 16.87], [8.421, 2.201, 24.573], [4.923, 6.078, 23.1], [8.474, 2.166, 14.971], [3.175, 8.741, 24.194], [6.683, 7.494, 22.615], [3.177, 7.487, 22.611], [3.175, 10.212, 22.803], [4.917, 4.639, 24.632], [9.933, 5.732, 12.659], [8.713, 1.965, 18.162], [1.423, 7.446, 24.56], [6.475, 5.862, 18.823], [1.03, 4.888, 19.698], [10.124, 1.381, 19.886], [8.433, 7.45, 24.572], [6.672, 4.966, 22.818], [4.968, 8.197, 16.694], [8.421, 0.834, 23.095], [1.422, 6.073, 23.093], [4.582, 4.973, 19.193], [4.916, 2.196, 24.578], [4.198, 5.425, 17.291], [4.928, 7.447, 24.57], [8.422, 4.644, 24.629], [10.172, 4.96, 22.808], [5.247, 3.042, 19.19], [6.678, 8.744, 24.2], [10.169, 3.49, 24.2], [1.424, 9.887, 24.615], [10.388, 3.342, 19.876], [1.323, 5.938, 15.52], [3.106, 8.381, 20.439], [3.645, 7.055, 12.367], [2.131, 6.099, 13.531], [2.032, 0.265, 16.082], [2.298, 4.134, 12.874], [4.978, 6.021, 20.957], [5.323, 7.538, 14.428], [1.535, 1.178, 20.789], [3.283, 1.108, 18.505], [7.301, 9.359, 11.48], [5.4, 8.8, 12.465], [9.9, 1.489, 16.279], [2.954, 8.31, 14.914], [9.067, 1.533, 12.865], [2.462, 9.162, 18.224], [3.036, 7.095, 16.873], [6.854, 3.656, 14.626], [8.657, 8.215, 12.644], [2.812, 9.583, 11.944], [1.288, 5.141, 17.781], [9.382, 5.604, 16.632], [6.583, 0.163, 18.615]]}, "structure_after_r2SCAN": {"cell_angstrom": [10.5, 10.5, 30.0], "elements": "Si O Si O O O O O O Si O O O O Si Si O Si O Si O O O O Si O Si Si O O Si O O Si Si Si O O O Si O Si O O O Si Si Si Si O O O O O O O O O O O Si Si O O Si O O Si O O O O O O O Hf Hf O O Hf O O O Hf O O Hf O Hf O O Hf O Hf O O Hf Hf O O Hf O O Hf O O O O Hf Hf Hf O O O O O Hf O Hf O O O O O O O O Hf Hf O O O Hf Hf Hf O O O O O O Hf Hf O O O Pa O Dy O O O Pa O O Dy O Pa O Dy O Pa Dy O O O O O", "tags": "000101000011010100011110011110011111011001010010000110010001110111100011112121111121212121212111112212112121222211122122222112111221221212221222111111111111111111111111", "positions_angstrom": [[9.522, 5.212, 6.59], [1.116, 10.161, 7.801], [8.882, 2.516, 6.583], [10.295, 7.204, 10.764], [2.77, 6.05, 5.758], [6.986, 0.613, 12.881], [8.828, 3.955, 5.806], [6.67, 3.954, 9.156], [2.35, 8.626, 5.876], [1.227, 9.735, 6.211], [0.397, 0.777, 18.421], [8.706, 9.894, 16.71], [7.623, 1.512, 6.316], [4.492, 8.308, 10.237], [9.323, 7.994, 6.53], [3.338, 4.389, 9.344], [2.025, 3.406, 5.495], [4.542, 7.228, 9.041], [2.175, 1.933, 7.546], [3.041, 0.503, 11.299], [8.578, 0.67, 10.868], [0.2, 1.364, 9.334], [1.998, 1.614, 11.814], [5.944, 7.46, 8.222], [6.15, 8.318, 6.842], [10.435, 0.276, 14.396], [3.926, 8.327, 11.769], [9.511, 8.042, 9.587], [2.869, 0.528, 9.687], [8.635, 5.38, 7.958], [1.447, 2.0, 6.089], [4.536, 0.77, 11.802], [6.333, 2.312, 11.04], [-0.036, 4.925, 16.518], [9.308, 4.278, 11.941], [1.647, 3.199, 11.653], [1.71, 0.561, 5.368], [4.268, 3.11, 9.641], [-0.201, 3.349, 16.248], [3.375, 7.465, 6.326], [9.518, 6.581, 5.748], [5.796, 1.617, 12.414], [7.717, 8.217, 6.422], [4.178, 5.762, 9.693], [3.365, 7.484, 7.951], [2.111, 4.739, 6.472], [1.845, 0.015, 18.078], [8.258, 4.146, 8.933], [6.875, 0.624, 7.483], [3.033, 4.495, 7.767], [9.944, 7.774, 8.036], [5.409, 2.66, 13.546], [-0.002, 3.128, 11.885], [5.924, 9.937, 6.935], [8.842, 2.826, 8.181], [10.139, 9.506, 9.841], [4.935, 7.755, 5.871], [0.576, 4.932, 6.97], [10.242, 9.147, 5.842], [7.958, 8.066, 9.927], [9.353, 0.361, 9.489], [5.806, 2.68, 9.581], [5.98, 1.523, 8.475], [8.258, 3.573, 12.935], [9.844, 7.291, 12.338], [8.87, 4.468, 10.405], [9.972, 6.709, 19.216], [1.67, 0.915, 8.698], [10.326, 1.927, 6.212], [8.086, 10.448, 8.328], [2.006, 3.97, 10.23], [0.526, 7.844, 13.337], [6.256, 1.11, 16.47], [6.251, 8.967, 15.086], [1.046, 4.379, 24.841], [7.003, 5.838, 17.093], [8.051, 5.824, 23.311], [8.006, 0.674, 21.073], [1.099, 6.072, 21.225], [9.505, 7.788, 20.837], [7.506, 7.798, 17.612], [4.893, 8.459, 20.531], [6.294, 1.988, 22.835], [9.503, 8.13, 17.808], [1.039, 1.935, 24.779], [0.488, 8.085, 16.436], [2.794, 3.231, 24.418], [2.534, 3.718, 20.076], [6.296, 3.238, 24.422], [9.555, 9.292, 19.384], [4.549, 9.629, 24.838], [2.901, 1.765, 20.59], [9.792, 7.231, 22.82], [6.258, 10.124, 20.664], [8.128, 6.118, 21.189], [3.545, 5.913, 15.005], [6.717, 9.679, 16.852], [1.111, 9.165, 14.92], [6.299, 9.958, 23.025], [8.052, 9.636, 24.836], [6.565, 2.124, 18.117], [2.799, 4.702, 23.026], [4.488, 0.617, 21.189], [6.328, 6.861, 20.694], [9.795, 9.957, 23.014], [6.448, 5.787, 15.179], [2.794, 1.981, 22.83], [7.516, 8.524, 20.737], [4.549, 0.572, 23.316], [9.799, 8.484, 24.404], [1.046, 0.569, 23.303], [9.787, 1.985, 22.824], [0.941, 8.648, 21.167], [2.82, 6.383, 19.158], [6.887, 3.803, 17.039], [8.047, 1.943, 24.787], [4.549, 5.82, 23.314], [8.453, 1.912, 15.039], [2.8, 8.483, 24.408], [6.309, 7.236, 22.829], [2.802, 7.229, 22.825], [2.801, 9.954, 23.017], [4.543, 4.381, 24.846], [9.914, 5.634, 12.647], [8.536, 1.764, 18.37], [1.048, 7.188, 24.774], [6.057, 5.8, 18.949], [0.741, 4.784, 19.796], [9.743, 1.292, 20.119], [8.058, 7.192, 24.786], [6.298, 4.708, 23.032], [4.713, 7.444, 16.761], [8.046, 0.576, 23.309], [1.048, 5.815, 23.307], [4.295, 4.68, 19.394], [4.542, 1.938, 24.792], [3.845, 4.828, 17.446], [4.554, 7.188, 24.784], [8.048, 4.386, 24.843], [9.797, 4.702, 23.022], [5.179, 2.904, 19.391], [6.304, 8.486, 24.414], [9.794, 3.232, 24.414], [1.05, 9.629, 24.829], [10.104, 3.253, 20.073], [0.96, 5.639, 15.47], [2.682, 7.957, 20.642], [3.448, 6.969, 12.423], [1.882, 5.94, 13.514], [1.602, 0.083, 16.446], [2.278, 4.027, 12.82], [4.587, 5.814, 21.152], [4.979, 7.463, 14.569], [1.128, 0.956, 21.047], [2.938, 0.989, 18.758], [7.195, 9.246, 11.524], [5.297, 8.634, 12.594], [9.809, 1.287, 16.433], [2.938, 8.423, 14.908], [9.1, 1.376, 12.933], [2.148, 9.003, 18.63], [2.755, 6.472, 16.923], [6.884, 3.477, 14.766], [8.474, 8.021, 12.695], [2.769, 9.492, 11.851], [0.955, 5.05, 17.819], [9.037, 5.708, 16.762], [6.291, 0.017, 18.75]]}, "notes_on_the_results": {"known_limit": "Where our DFT code holds a lanthanide's 4f shell in the core, it uses pslibrary's PAW files with an added f projector. That projector was set by agreement with VASP, so a repeat in VASP isn't wholly independent. "}, "run_times": ["melt and quench of 2 cells with the learned potential PET-MAD, 64 runs (168 atoms): 2,068 to 5,717 s each on 4 vCPUs (AMD EPYC, Intel Xeon).", "r²SCAN relaxation in our DFT code, 128 runs (168 atoms): 324 to 1,745 s each on 16 vCPUs (AMD EPYC, Intel Xeon).", "HSE06 single point in our DFT code, 4 runs (168 atoms): 558 to 1,203 s each on 16 vCPUs (AMD EPYC, Intel Xeon)."]}